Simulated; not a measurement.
{"formula": "ZrSnS4", "space_group": "Pmn2_1", "property": "band gap under pressure", "method": {"name": "r²SCAN+rVV10, from cells of slightly less and more volume with the shape and atoms relaxed, at 0 K", "program": "dft", "known_error": "In our tests of r²SCAN on nine mostly stiff crystals without moments, the gap's dE/d ln V was on average 1.0 eV from the measured one and its dE/dP 7 meV per GPa, though a soft crystal's error per GPa can be many times that."}, "notes": ["Its molecules, chains or layers are only weakly bound to one another, so the modulus, and any slope per GPa, is rough.", "The slopes leave out spin–orbit coupling, which can change them."], "caution": "Some of these results are doubtful; see the notes after them.", "values": {"gap_slope_with_pressure_meV_per_GPa": null, "gap_slope_with_log_volume_eV": null, "least_direct_gap_slope_with_log_volume_eV": 3.28, "hydrostatic_bulk_modulus_GPa": 26.5}, "structure": {"cell": {"a": 3.658, "b": 6.422, "c": 11.894}, "sites": [["Zr", "2a", 0, 0.0825, 0], ["Sn", "2a", 0, 0.4186, 0.4997], ["S", "2a", 0, 0.0803, 0.622], ["S", "2a", 0, 0.4213, 0.1222], ["S", "2a", 0, 0.7425, 0.8774], ["S", "2a", 0, 0.7559, 0.3775]], "relaxed_in": "r²SCAN+rVV10", "starting_structure": "a calculated one from the Open Quantum Materials Database"}, "ground_state": {"method": "r²SCAN+rVV10", "program": "dft", "energy_above_hull_meV_per_atom": 68, "band_gap_eV": 0.41, "band_gap_with_spin_orbit_eV": 0.4, "magnetic_order": "none"}, "notes_on_the_results": {"notes": ["With 2% less and more volume (steps of 0.02 in ln V), and the shape and atoms relaxed, the pressure changes by +0.60 and −0.47 GPa, which is a bulk modulus of 26.5 GPa. Each 1% of volume changes a by 0.10%, b by 0.12% and c by 0.78%.", "The r²SCAN+rVV10 gap changes by −75 meV when squeezed and by +61 meV when stretched. Those make no single slope, as the top of the valence bands moves to another k-point when stretched. The squeezed side alone gives a dE/d ln V of 3.73 eV and the stretched side 3.06, and neither counts as a result.", "The least direct gap changes by −68 meV when squeezed and by +63 meV when stretched, so its dE/d ln V is 3.28 eV and its dE/dP is −123.6 meV per GPa.", "The remaining notes are on the crystal's structure and ground state.", "In r²SCAN+rVV10, a gap as narrow as this crystal's is often half the real one, or less."]}, "run_times": {"this_property": ["r²SCAN+rVV10 relaxation in a fixed cell, 6 runs (12 atoms, 150 k-points): from 11 s (4 steps) to 32 s (5 steps) on 16 vCPUs, summing to 2.0 min.", "r²SCAN+rVV10 single point with band energies, 2 runs (12 atoms, bands at 36 k-points): 4 s (80 k-points) and 7 s (84 k-points) on 16 vCPUs (AMD EPYC).", "r²SCAN+rVV10 single point with band energies (12 atoms, 80 k-points, bands at 23 k-points): 28 s on 4 vCPUs (Intel Xeon).", "Together these used 37 vCPU-minutes."]}}